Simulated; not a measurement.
{"formula": "Rb2RaBr4", "space_group": "I-42d", "property": "electric field gradients and quadrupole couplings", "method": {"name": "r²SCAN+rVV10", "program": "dft", "known_error": "In our tests on 74 crystals, 83 quadrupole couplings of various elements lay typically 10% from the measured ones, and within 25% four times in five, though small ones can be far off."}, "notes": ["The gradients are for atoms at rest. Vzz is the tensor's principal value of largest size. A coupling is the size of eQVzz/h, for the isotope's tabulated quadrupole moment Q (Stone, IAEA, INDC(NDS)-0833, 2021).", "We haven't compared a gradient at Ra with measurement, so the known error doesn't cover it.", "The values leave out spin–orbit coupling.", "The remaining notes are on the crystal's structure and ground state.", "Nearly all the compounds of Ra from which the hull is built are copies of like elements' compounds, so a missing competing phase is likelier than usual.", "The gap of a halide in r²SCAN+rVV10 is typically 25 to 35% too narrow, by our tests.", "With spin–orbit coupling a gap in r²SCAN+rVV10 is usually too narrow, so it needn't be nearer the real one than the gap without."], "structure": {"cell": {"a": 10.029, "c": 10.081}, "sites": [["Rb", "8d", 0.3833, 0.25, 0.125], ["Ra", "4a", 0, 0, 0], ["Br", "16e", 0.0725, 0.1766, 0.2938]], "relaxed_in": "r²SCAN+rVV10", "starting_structure": "a guess, made by putting other elements into another crystal's structure, with its cell estimated from like compounds, by learned potentials and a fit to DFT's volumes"}, "values": {"sites": {"Rb": {"Vzz_1e21_V_per_m2": -1.17, "asymmetry": 0.57, "isotope": "87Rb", "quadrupole_coupling_size_MHz": 3.77, "highest_NQR_line_MHz": 1.98}, "Ra": {"Vzz_1e21_V_per_m2": 7.53, "asymmetry": 0.0}, "Br": {"Vzz_1e21_V_per_m2": 4.4, "asymmetry": 0.6, "Vzz_axis": "at 41° to its shortest bond (to Ra)", "isotope": "79Br", "quadrupole_coupling_size_MHz": 32.8, "highest_NQR_line_MHz": 17.4}}}, "ground_state": {"method": "r²SCAN+rVV10", "program": "dft", "energy_above_hull_meV_per_atom": 0, "magnetic_order": "none"}, "notes_on_the_results": {"notes": ["By Löwdin's projections, Br's p orbital along the axis of Vzz holds 1.84 electrons, and the two across it 1.89 each on average. These counts move charge from anions to cations, so they compare only between sites with like neighbours, and to about 0.03 electron. In our tests an imbalance of under 0.2 electron followed the gradient poorly."]}, "run_times": {"this_property": ["r²SCAN+rVV10 single point with electric field gradients (14 atoms, 72 k-points): 39 s on 4 vCPUs (Intel Xeon).", "r²SCAN+rVV10 single point (14 atoms, 72 k-points): 45 s on 4 vCPUs (Intel Xeon).", "Together these used 5.6 vCPU-minutes."]}}